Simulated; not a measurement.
{"formula": "Ba2SrOsO6", "space_group": "I4/m", "property": "electric field gradients and quadrupole couplings", "method": {"name": "r²SCAN", "program": "dft", "known_error": "These runs use the DFT code's usual PAW data, as the ground state did."}, "notes": ["The gradients are for atoms at rest. Vzz is the tensor's principal value of largest size. A coupling is the size of eQVzz/h, for the isotope's tabulated quadrupole moment Q (Stone, IAEA, INDC(NDS)-0833, 2021). A site's number counts its element's sites in the structure's order.", "Spin–orbit coupling is left out, which can move the gradients at and beside Os. In our tests it moved some heavy elements' by next to nothing, and Bi's in Bi₂Se₃ by over half.", "We haven't compared a gradient at Os with measurement, so the known error doesn't cover it.", "The gradients are those of the magnetic state, whose order, uneven filling of the orbitals or slight distortion can give a site a gradient or an asymmetry that the structure's symmetry forbids. Where it makes a site's atoms differ, the largest is given. An NQR line leaves out the hyperfine field of that order, which would split it.", "The gradient at Os depends on how its open d shell is filled, which spin–orbit coupling, left out here, can change. In our tests on four salts of Fe with nearly degenerate d orbitals, the splittings were mostly 1.6 to 3 times too large.", "The remaining notes are on the crystal's structure and ground state.", "Without a U, r²SCAN can turn an insulating oxide or halide with moments into a metal.", "The magnetic orders were compared without spin–orbit coupling, which is strong on Os, and can change which is lowest.", "r²SCAN can give a metal moments that are too large, or that the real one lacks, and can choose the wrong order."], "caution": "Some of these results are doubtful; see the notes after them.", "values": {"sites": {"Ba": {"Vzz_1e21_V_per_m2": -5.85, "asymmetry": 0.0, "isotope": "137Ba", "quadrupole_coupling_size_MHz": 33.4, "highest_NQR_line_MHz": 16.7}, "Sr": {"Vzz_1e21_V_per_m2": -0.85, "asymmetry": 0.0, "isotope": "87Sr", "quadrupole_coupling_size_MHz": 6.26, "highest_NQR_line_MHz": 1.04}, "Os": {"Vzz_1e21_V_per_m2": -17.2, "asymmetry": 0.0, "Vzz_axis": "along c (towards a neighbouring O)", "isotope": "189Os", "quadrupole_coupling_size_MHz": 358, "highest_NQR_line_MHz": 179}, "O1": {"Vzz_1e21_V_per_m2": 4.55, "asymmetry": 0.0, "isotope": "17O", "quadrupole_coupling_size_MHz": 2.81, "highest_NQR_line_MHz": 0.844}, "O2": {"Vzz_1e21_V_per_m2": -3.46, "asymmetry": 0.83, "isotope": "17O", "quadrupole_coupling_size_MHz": 2.14, "highest_NQR_line_MHz": 0.582}}}, "structure": {"cell": {"a": 5.983, "c": 8.736}, "sites": [["Ba", "4d", 0, 0.5, 0.25], ["Sr", "2a", 0, 0, 0], ["Os", "2b", 0, 0, 0.5], ["O", "4e", 0, 0, 0.2752], ["O", "8h", 0.231, 0.3297, 0]], "relaxed_in": "r²SCAN", "starting_structure": "a calculated one from the Open Quantum Materials Database"}, "ground_state": {"method": "r²SCAN", "program": "dft", "energy_above_hull_meV_per_atom": 0, "magnetic_order": "antiferromagnetic"}, "notes_on_the_results": {"notes": ["By Löwdin's projections in the DFT code, Os's d orbitals hold 5.57 electrons, and dxy + dx²−y² − (dxz + dyz)/2 − dz² is −0.36, with z along the axis of Vzz. These counts move charge from anions to cations, so they compare only between sites with like neighbours, and to about 0.03 electron. A positive imbalance makes Vzz more positive, but uneven p orbitals, which aren't counted, often outweigh it.", "At Ba, Sr, O1 and O2, a coarser mesh of k-points may change the gradient by up to a quarter, or by 0.04 × 10²¹ V/m² where it is small.", "Where the asymmetry is near 1, Vzz's sign and axis say little.", "The remaining notes are on the crystal's structure and ground state.", "The Os ions lie on a symmetry axis and, by a rough count from the net moment, may have their d level partly filled. Uniform strains that split it led to no clearly lower state, but no run started from a Jahn–Teller distortion that alternates from ion to ion. So r²SCAN could have missed a gap that needs such a distortion, or an order of the orbitals or charges."]}, "run_times": {"this_property": ["r²SCAN single point with electric field gradients (20 atoms, 640 k-points, spin-polarised): 22 s on 16 vCPUs (Intel Xeon).", "r²SCAN single point with electric field gradients on a coarser k-mesh as a check (20 atoms, 288 k-points, spin-polarised): 63 s on 4 vCPUs (Intel Xeon).", "r²SCAN single point (20 atoms, 288 k-points, spin-polarised): 36 s on 16 vCPUs (AMD EPYC).", "Together these used 20 vCPU-minutes."]}}